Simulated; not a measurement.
{"formula": "Y2Ni2Ge3", "space_group": "Cmcm", "property": "plasma frequency and Fermi velocity", "method": {"name": "r²SCAN", "program": "The DFT code and BoltzTraP2 26.3.1", "known_error": "In our tests on 28 metals, its plasma frequencies missed the measured ones by 13% in the median and were mostly too high, most of all in the magnets Fe and FeSn, at 1.7 and 2.6 times the measured."}, "notes": ["BoltzTraP2 interpolated the bands from 1035 irreducible k-points. The sums over the Fermi surface are at 300 K, without spin–orbit coupling. The plasma frequency is Drude's, unscreened. All electrons are taken to have one mean free path λ, which isn't calculated. Correlations that make electrons heavier are left out."], "values": {"plasma_frequency_eV": 2.24, "rms_fermi_velocity_1e5_m_per_s": 2.67, "resistivity_times_mean_free_path_1e-16_ohm_m2": 30.2, "lowest_plasma_frequency_eV": 1.79, "highest_plasma_frequency_eV": 2.79, "resistivity_times_mean_free_path_along_best_axis_1e-16_ohm_m2": 21.6, "resistivity_times_mean_free_path_along_worst_axis_1e-16_ohm_m2": 39.9}, "structure": {"cell": {"a": 4.129, "b": 17.666, "c": 6.701}, "sites": [["Y", "4c", 0, 0.0516, 0.25], ["Y", "4c", 0, 0.8408, 0.25], ["Ni", "8f", 0, 0.3017, 0.5552], ["Ge", "4c", 0, 0.2226, 0.25], ["Ge", "8f", 0, 0.4327, 0.0601]], "relaxed_in": "r²SCAN", "starting_structure": "a calculated one from the Alexandria database"}, "ground_state": {"method": "r²SCAN", "program": "dft", "energy_above_hull_meV_per_atom": 29, "magnetic_order": "none"}, "notes_on_the_results": {"notes": ["The plasma frequency is 2.79 eV along a, 2.01 along b and 1.79 along c, with a root mean square of 2.24. On their own k-mesh, these sums have 0.47 states per eV and atom at the Fermi level.", "The resistivity times λ is 21.6 × 10⁻¹⁶ Ω m² along a, 35.9 along b and 39.9 along c, with a harmonic mean of 30.2."]}, "run_times": {"this_property": ["r²SCAN single point with band energies, 7 runs (14 atoms, 200 k-points): from 16 s (bands at 80 k-points) to 50 s (bands at 1,035 k-points) on 16 vCPUs (AMD EPYC), summing to 3.7 min.", "BoltzTraP2, band interpolation and Boltzmann transport, 4 runs (14 atoms, 7 bands): from 3 s (80 irreducible k-points) to 6 s (1,035 irreducible k-points) on 4 vCPUs (AMD EPYC), summing to 15 s.", "Together these used 60 vCPU-minutes."]}}